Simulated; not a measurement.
{"formula": "Sr2V2O7", "space_group": "P-1", "property": "orbital make-up of the electronic states", "method": {"name": "r²SCAN, with Löwdin's projections of the states", "program": "our DFT code", "known_error": "In our tests on 61 crystals, our DFT code and VASP agreed within 0.05 eV on a centre and 1 point on a share nine times in ten, but another choice of orbitals often changes a share by 10 to 60% of itself, and typically moves a centre by 0.1 eV, or by 0.3 for an early metal's d and 0.7 for a metal's p."}, "notes": ["Our DFT code projects the states on free atoms' orbitals, made orthogonal by Löwdin's method, and our own script averages over energy, so counts and shares are approximate.", "A shell's centre is the mean energy of the middle 80% of its filled states, over all its element's atoms, and its marks are the means around their 10% and 90% points. Its count includes its share of the bonds, so a formally empty shell has one too.", "What a shell has below the lowest energy that is counted, as in the 2s bands of N, O and F, is left out, so its count can be short.", "Energies are from the valence-band top, and states are counted down to −12 eV. A shell may have gaps between its marks, so its centre is a mean and needn't be a level. Weight in a distant band can pull a mark far out, and the centre too.", "The shares of the highest filled and the lowest empty state are means over any states that are degenerate with them. Those within 0.3 eV can differ, since a flatter band nearby can outweigh that state.", "The rest of the states lies in shells that aren't named, such as most elements' outer s, or in no orbital, as between the atoms. Most metals' empty p shells aren't projected on, so their neighbours' counts and shares take in part of that weight.", "The empty d shell of Sr is projected on for the shares, and not for the counts.", "The d shell of Sr is wide enough to take in part of the neighbours' states, so its weight in the filled states can be too high.", "The remaining notes are on the crystal's structure and ground state.", "In our tests on thirteen oxides of pentavalent V, the gap in r²SCAN was from 13% narrower than the measured one to 30% wider, and more often wider."], "structure": {"cell": {"a": 7.051, "b": 7.098, "c": 12.981, "alpha": 99.21, "beta": 93.59, "gamma": 90.84}, "sites": [["Sr", "2i", 0.0751, 0.3419, 0.3444], ["Sr", "2i", 0.2469, 0.7335, 0.1536], ["Sr", "2i", 0.329, 0.2857, 0.6389], ["Sr", "2i", 0.3656, 0.874, 0.862], ["V", "2i", 0.1581, 0.8188, 0.4172], ["V", "2i", 0.1649, 0.196, 0.0891], ["V", "2i", 0.2205, 0.3987, 0.8909], ["V", "2i", 0.4453, 0.802, 0.6132], ["O", "2i", 0.0088, 0.3266, 0.5455], ["O", "2i", 0.0075, 0.8715, 0.8407], ["O", "2i", 0.0495, 0.9711, 0.3505], ["O", "2i", 0.0732, 0.2826, 0.9722], ["O", "2i", 0.0742, 0.4341, 0.7887], ["O", "2i", 0.3004, 0.6747, 0.3405], ["O", "2i", 0.3013, 0.3628, 0.1651], ["O", "2i", 0.3025, 0.6585, 0.6705], ["O", "2i", 0.3042, 0.9362, 0.5304], ["O", "2i", 0.3089, 0.0091, 0.0534], ["O", "2i", 0.3132, 0.6032, 0.9575], ["O", "2i", 0.3842, 0.3183, 0.4508], ["O", "2i", 0.3914, 0.2525, 0.8405], ["O", "2i", 0.4587, 0.034, 0.2901]], "relaxed_in": "r²SCAN", "starting_structure": "a calculated one from the Materials Project"}, "values": {"filled_shells": {"V 3d": {"electrons_per_atom": 3.0, "centre_eV": -2.85, "lower_mark_eV": -3.8, "upper_mark_eV": -1.8}, "O 2p": {"electrons_per_atom": 4.9, "centre_eV": -1.8, "lower_mark_eV": -3.4, "upper_mark_eV": -0.4}}, "shares_within_0.3_eV_of_the_valence_band_top_percent": {"O 2p": 96, "Sr 4d": 2, "V 3d": 1, "the rest": 1}, "shares_within_0.3_eV_of_the_conduction_band_bottom_percent": {"V 3d": 71, "O 2p": 23, "Sr 4d": 3, "the rest": 4}, "shares_of_the_highest_filled_state_percent": {"O 2p": 96, "Sr 4d": 1, "V 3d": 1, "the rest": 1}, "shares_of_the_lowest_empty_state_percent": {"V 3d": 72, "O 2p": 20, "Sr 4d": 4, "the rest": 3}}, "ground_state": {"method": "r²SCAN", "program": "our DFT code", "energy_above_hull_meV_per_atom": 0, "magnetic_order": "none"}, "run_times": {"this_property": ["Our DFT code, r²SCAN single point with density of states, 2 runs (44 atoms, 48 k-points, 320-point k-mesh for the density of states): 3.8 to 4.1 min each on 16 vCPUs (AMD EPYC).", "Of these, the runs added for the analysis of the shells used 61 vCPU-minutes.", "Of these, the runs added for the analysis of the band edges used 65 vCPU-minutes."]}}